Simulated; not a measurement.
{"material": "HfRu on CdSe(10-10)", "family": "metallic compounds on III–V and II–VI semiconductors", "design": {"semiconductor": "CdSe", "face": "(10-10)", "contact": "HfRu"}, "name": "HfRu on CdSe(10-10)", "semiconductor": "CdSe", "semiconductor_face": "(10-10)", "contact": "HfRu", "contact_structure": "relaxed from COD 1538250", "contact_space_group": "Pm-3m", "spin": "none, so any magnetic order is left out", "terminating_element": null, "segregated_element": null, "method": "Periodic cells of alternating semiconductor and contact, each with two interfaces and its own orientation of the contact, which takes the strain. The learned potential PET-MAD chose each cell's endings and arrangement. Our DFT code then relaxed all but the semiconductor's middle in r²SCAN (PAW, 480 eV). A barrier joins r²SCAN's Fermi level to the bulk's HSE06 band edges through the electrostatic potential in that middle, with spin–orbit coupling in the valence edge. It and the interface energy are means of the cell's two interfaces. The interface energy is against the bulk semiconductor and the strained contact, whose strain energy is the learned potential's, at the chemical potentials given, which are in the middle of any range that is left free, and against the pure element for any added atoms. That with no reservoir has each cell at the potentials that favour it least, of those that the two crystals allow. A relaxation has settled once its forces are under 0.12 eV/Å and the next step promises under 0.03 eV, or once they are under 0.35 eV/Å and two steps have gained under 0.03 eV.", "check_against_measurements": {"summary": "This method failed its comparison with measurements on such contacts. Against 47 published barriers of cleanly laid contacts on III–V crystals, nearly all pure metals and two on an antimony-covered face, it was 0.30 eV off (root mean square), and 0.19 eV too low on average. The difference between two contacts on one crystal was 0.22 eV off, which is worse than the 0.17 eV of predicting none, though the difference between two semiconductors under one metal did beat that. These compounds, the ordered alloys and interface energies are unchecked. So these values are this method's, and aren't known to be a real contact's.", "properties": {}}, "notes": ["with one cell, the barrier is that of the arrangement found, and another search could give a different one", "every interface is clean and at 0 K; the search lets the outer 3 to 4 Å of each crystal mix, which for a reactive metal can take up most or all of the contact, as that may be only 11 Å thick", "the search is short and can miss the lowest arrangement, and the barriers have no image lowering or band bending", "the k-mesh is shifted to leave out the zone's centre, so states at a band's very edge aren't sampled; a negative barrier means that the Fermi level lies in the band, and its size is rough", "VASP supplied the band edges' small steps from the k-mesh to the true extrema, and the spin–orbit shift", "the comparison with measurements above has no II–VI crystal; in a separate one, electron barriers on ZnS, ZnTe and CdTe were nearly 0.4 eV too low"], "caution": "Some of these results are doubtful; see the notes after them.", "electron_barrier_eV": -0.08, "hole_barrier_eV": 1.5, "hse06_band_gap_eV": 1.41, "interface_energy_J_per_m2": 0.63, "interface_energy_with_no_reservoir_J_per_m2": 1.33, "values_are": "means over the cells", "cells_without_a_result": 0, "barrier_standard_error_eV": 0.14, "barrier_standard_error_is": "from the 0.14 eV by which such a contact's cells usually scatter", "chemical_potentials_against_the_elements_eV": {"Cd": -0.76, "Se": -0.76, "Hf": -0.86, "Ru": -0.86}, "cells": [{"contact_face": "(210)", "contact_strains_percent": [0.9, -1.9], "area_angstrom2": 92.4, "formula": "Cd35Hf36Ru32Se41", "electron_barrier_eV": -0.08, "hole_barrier_eV": 1.5, "interface_energy_J_per_m2": 0.63, "depth_of_the_deepest_atom_whose_bonding_differs_from_the_bulks_angstrom": 4.2, "k_mesh": [4, 2, 1], "largest_force_eV_per_angstrom": 0.107, "relaxation_settled": true, "thickest_mixed_layer_angstrom": 0.0, "contact_atoms": 68, "contact_atoms_over_3.6_angstrom_from_the_semiconductors": 41, "structure_from_the_learned_potential": {"lattice_angstrom": [[0.0, 7.089, 0.0], [-13.038, 0.0, 0.0], [1.718, 2.742, 36.352]], "species": ["Hf", "Hf", "Hf", "Hf", "Ru", "Ru", "Ru", "Ru", "Hf", "Hf", "Hf", "Hf", "Ru", "Ru", "Ru", "Ru", "Hf", "Hf", "Hf", "Hf", "Se", "Se", "Cd", "Cd", "Cd", "Se", "Se", "Se", "Se", "Se", "Se", "Cd", "Cd", "Cd", "Cd", "Se", "Cd", "Se", "Cd", "Se", "Cd", "Se", "Cd", "Se", "Cd", "Se", "Cd", "Se", "Cd", "Se", "Cd", "Se", "Cd", "Se", "Cd", "Se", "Cd", "Se", "Cd", "Se", "Cd", "Se", "Cd", "Se", "Cd", "Se", "Cd", "Se", "Cd", "Se", "Cd", "Se", "Cd", "Se", "Cd", "Se", "Cd", "Se", "Cd", "Se", "Cd", "Se", "Cd", "Cd", "Cd", "Se", "Se", "Se", "Se", "Se", "Se", "Se", "Cd", "Cd", "Se", "Se", "Hf", "Hf", "Hf", "Hf", "Ru", "Ru", "Ru", "Ru", "Hf", "Hf", "Hf", "Hf", "Ru", "Ru", "Ru", "Ru", "Hf", "Hf", "Hf", "Hf", "Ru", "Ru", "Ru", "Ru", "Hf", "Hf", "Hf", "Hf", "Ru", "Ru", "Ru", "Ru", "Hf", "Hf", "Hf", "Hf", "Ru", "Ru", "Ru", "Ru", "Hf", "Hf", "Hf", "Hf", "Ru", "Ru", "Ru", "Ru"], "cartesian_positions_angstrom": [[-9.907, 5.72, -15.226], [-3.388, 5.732, -15.212], [-6.651, 5.702, -15.2], [-0.151, 5.734, -15.19], [-8.28, 0.751, -14.464], [-1.775, 0.773, -14.433], [-11.547, 0.768, -14.417], [-5.031, 0.74, -14.413], [-9.992, 2.919, -13.78], [-3.366, 2.885, -13.742], [-6.566, 2.906, -13.737], [-0.16, 2.868, -13.595], [-11.597, 5.021, -13.119], [-1.752, 5.059, -13.097], [-4.984, 4.985, -13.062], [-8.301, 5.017, -13.049], [-10.02, 7.022, -12.32], [-6.597, 6.949, -12.26], [-3.446, 7.055, -12.208], [-0.173, 7.055, -12.077], [-8.302, 1.948, -11.886], [-0.144, 4.529, -11.174], [-3.186, 4.085, -10.85], [-10.133, 4.277, -10.801], [-6.26, 4.136, -10.79], [-1.888, 1.283, -10.505], [-11.362, 1.009, -10.377], [-5.322, 0.988, -10.312], [-2.316, 4.491, -8.296], [-10.832, 4.391, -8.224], [-6.571, 4.413, -8.189], [-2.179, 7.132, -8.122], [-6.399, 7.049, -8.05], [-10.881, 7.019, -7.986], [-8.731, 3.521, -6.866], [-8.639, 0.862, -6.943], [-4.376, 3.606, -6.89], [-4.289, 0.949, -6.816], [-13.129, 3.598, -6.98], [-13.057, 0.925, -6.857], [-4.346, 7.088, -4.391], [-4.346, 4.424, -4.391], [-13.038, 7.088, -4.391], [-13.038, 4.424, -4.391], [-8.692, 7.088, -4.391], [-8.692, 4.424, -4.391], [-6.519, 3.544, -3.136], [-6.519, 0.879, -3.136], [-2.173, 3.544, -3.136], [-2.173, 0.879, -3.136], [-10.865, 3.544, -3.136], [-10.865, 0.879, -3.136], [-2.173, 7.088, -0.627], [-2.173, 4.424, -0.627], [-10.865, 7.088, -0.627], [-10.865, 4.424, -0.627], [-6.519, 7.088, -0.627], [-6.519, 4.424, -0.627], [-4.346, 3.544, 0.627], [-4.346, 0.879, 0.627], [-13.038, 3.544, 0.627], [-13.038, 0.879, 0.627], [-8.692, 3.544, 0.627], [-8.692, 0.879, 0.627], [-13.038, 7.088, 3.136], [-13.038, 4.424, 3.136], [-8.692, 7.088, 3.136], [-8.692, 4.424, 3.136], [-4.346, 7.088, 3.136], [-4.346, 4.424, 3.136], [-2.173, 3.544, 4.391], [-2.173, 0.879, 4.391], [-10.865, 3.544, 4.391], [-10.865, 0.879, 4.391], [-6.519, 3.544, 4.391], [-6.519, 0.879, 4.391], [-10.996, 7.24, 6.933], [-10.844, 4.539, 6.832], [-6.527, 7.0, 6.916], [-6.527, 4.315, 6.966], [-2.044, 7.231, 6.933], [-2.201, 4.532, 6.836], [-13.038, 3.44, 7.669], [-4.283, 3.306, 7.917], [-8.772, 3.313, 7.928], [-13.041, 0.988, 8.343], [-4.314, 0.676, 8.224], [-8.735, 0.686, 8.234], [-9.818, 3.345, 10.441], [-3.305, 3.343, 10.446], [-6.556, 5.773, 10.715], [-0.042, 5.722, 10.708], [-3.632, 0.392, 10.851], [-9.466, 0.402, 10.855], [-0.039, 2.324, 11.986], [-6.561, 2.325, 12.01], [-8.255, 4.465, 12.255], [-11.376, 4.477, 12.247], [-1.741, 4.474, 12.248], [-4.864, 4.465, 12.258], [-9.809, 6.331, 13.282], [-3.313, 6.329, 13.283], [-6.561, 6.384, 13.287], [-0.04, 6.383, 13.269], [-11.376, 1.367, 13.811], [-1.743, 1.364, 13.807], [-4.867, 1.37, 13.852], [-8.253, 1.371, 13.854], [-0.041, 3.526, 14.487], [-6.561, 3.529, 14.51], [-9.82, 3.512, 14.564], [-3.3, 3.509, 14.562], [-8.187, 5.638, 15.307], [-11.461, 5.641, 15.302], [-1.661, 5.639, 15.299], [-4.937, 5.638, 15.308], [-9.826, 0.693, 16.071], [-0.042, 0.715, 16.009], [-3.301, 0.69, 16.069], [-6.562, 0.718, 16.038], [-11.448, 2.81, 16.752], [-1.676, 2.805, 16.742], [-4.922, 2.809, 16.76], [-8.203, 2.811, 16.761], [-9.829, 4.936, 17.541], [-0.042, 4.932, 17.491], [-3.299, 4.929, 17.535], [-6.562, 4.926, 17.498], [-11.454, -0.031, 18.236], [-1.673, -0.035, 18.224], [-4.927, -0.041, 18.231], [-8.201, -0.037, 18.228], [-9.825, 2.085, 18.962], [-0.048, 2.082, 18.935], [-3.306, 2.076, 18.958], [-6.559, 2.078, 18.967], [-11.46, 4.218, 19.716], [-1.665, 4.204, 19.682], [-4.926, 4.2, 19.692], [-8.204, 4.21, 19.684], [-9.847, 6.326, 20.445], [-0.048, 6.323, 20.446], [-3.284, 6.309, 20.442], [-6.561, 6.298, 20.449]]}, "structure_relaxed_in_r2scan": {"lattice_angstrom": [[0.0, 7.089, 0.0], [-13.038, 0.0, 0.0], [1.726, 2.758, 36.327]], "species": ["Hf", "Hf", "Hf", "Hf", "Ru", "Ru", "Ru", "Ru", "Hf", "Hf", "Hf", "Hf", "Ru", "Ru", "Ru", "Ru", "Hf", "Hf", "Hf", "Hf", "Se", "Se", "Cd", "Cd", "Cd", "Se", "Se", "Se", "Se", "Se", "Se", "Cd", "Cd", "Cd", "Cd", "Se", "Cd", "Se", "Cd", "Se", "Cd", "Se", "Cd", "Se", "Cd", "Se", "Cd", "Se", "Cd", "Se", "Cd", "Se", "Cd", "Se", "Cd", "Se", "Cd", "Se", "Cd", "Se", "Cd", "Se", "Cd", "Se", "Cd", "Se", "Cd", "Se", "Cd", "Se", "Cd", "Se", "Cd", "Se", "Cd", "Se", "Cd", "Se", "Cd", "Se", "Cd", "Se", "Cd", "Cd", "Cd", "Se", "Se", "Se", "Se", "Se", "Se", "Se", "Cd", "Cd", "Se", "Se", "Hf", "Hf", "Hf", "Hf", "Ru", "Ru", "Ru", "Ru", "Hf", "Hf", "Hf", "Hf", "Ru", "Ru", "Ru", "Ru", "Hf", "Hf", "Hf", "Hf", "Ru", "Ru", "Ru", "Ru", "Hf", "Hf", "Hf", "Hf", "Ru", "Ru", "Ru", "Ru", "Hf", "Hf", "Hf", "Hf", "Ru", "Ru", "Ru", "Ru", "Hf", "Hf", "Hf", "Hf", "Ru", "Ru", "Ru", "Ru"], "cartesian_positions_angstrom": [[-9.907, 5.73, -15.228], [-3.402, 5.737, -15.215], [-6.654, 5.711, -15.194], [-0.156, 5.737, -15.202], [-8.286, 0.733, -14.468], [-1.78, 0.764, -14.446], [-11.559, 0.758, -14.44], [-5.029, 0.737, -14.434], [-10.015, 2.926, -13.772], [-3.351, 2.877, -13.746], [-6.552, 2.901, -13.736], [-0.164, 2.842, -13.608], [-11.58, 5.023, -13.128], [-1.752, 5.055, -13.125], [-4.987, 4.992, -13.064], [-8.313, 4.996, -13.026], [-10.03, 7.031, -12.32], [-6.611, 6.962, -12.265], [-3.454, 7.08, -12.211], [-0.172, 7.066, -12.066], [-8.31, 1.938, -11.897], [-0.134, 4.511, -11.236], [-3.197, 4.117, -10.866], [-10.029, 4.341, -10.786], [-6.274, 4.171, -10.784], [-1.895, 1.327, -10.51], [-11.361, 1.0, -10.353], [-5.343, 0.989, -10.308], [-2.305, 4.507, -8.301], [-10.844, 4.381, -8.224], [-6.57, 4.408, -8.163], [-2.177, 7.161, -8.145], [-6.397, 7.049, -8.066], [-10.879, 7.013, -7.988], [-8.739, 3.518, -6.88], [-8.633, 0.858, -6.927], [-4.364, 3.609, -6.906], [-4.285, 0.954, -6.802], [-13.134, 3.594, -6.997], [-13.056, 0.929, -6.838], [-4.346, 7.088, -4.391], [-4.346, 4.424, -4.391], [-13.038, 7.088, -4.391], [-13.038, 4.424, -4.391], [-8.692, 7.088, -4.391], [-8.692, 4.424, -4.391], [-6.519, 3.544, -3.136], [-6.519, 0.879, -3.136], [-2.173, 3.544, -3.136], [-2.173, 0.879, -3.136], [-10.865, 3.544, -3.136], [-10.865, 0.879, -3.136], [-2.173, 7.088, -0.627], [-2.173, 4.424, -0.627], [-10.865, 7.088, -0.627], [-10.865, 4.424, -0.627], [-6.519, 7.088, -0.627], [-6.519, 4.424, -0.627], [-4.346, 3.544, 0.627], [-4.346, 0.879, 0.627], [-13.038, 3.544, 0.627], [-13.038, 0.879, 0.627], [-8.692, 3.544, 0.627], [-8.692, 0.879, 0.627], [-13.038, 7.088, 3.136], [-13.038, 4.424, 3.136], [-8.692, 7.088, 3.136], [-8.692, 4.424, 3.136], [-4.346, 7.088, 3.136], [-4.346, 4.424, 3.136], [-2.173, 3.544, 4.391], [-2.173, 0.879, 4.391], [-10.865, 3.544, 4.391], [-10.865, 0.879, 4.391], [-6.519, 3.544, 4.391], [-6.519, 0.879, 4.391], [-10.978, 7.226, 6.939], [-10.848, 4.528, 6.831], [-6.529, 6.988, 6.915], [-6.53, 4.301, 6.962], [-2.065, 7.219, 6.939], [-2.199, 4.521, 6.834], [-13.04, 3.425, 7.686], [-4.287, 3.301, 7.937], [-8.771, 3.306, 7.949], [-13.042, 0.961, 8.33], [-4.332, 0.663, 8.216], [-8.719, 0.67, 8.228], [-9.825, 3.311, 10.447], [-3.295, 3.309, 10.453], [-6.56, 5.728, 10.767], [-0.041, 5.663, 10.728], [-3.598, 0.382, 10.878], [-9.512, 0.39, 10.881], [-0.041, 2.225, 12.003], [-6.562, 2.237, 11.988], [-8.267, 4.42, 12.273], [-11.364, 4.442, 12.264], [-1.757, 4.443, 12.265], [-4.856, 4.42, 12.273], [-9.804, 6.32, 13.303], [-3.319, 6.319, 13.303], [-6.56, 6.439, 13.275], [-0.04, 6.437, 13.228], [-11.346, 1.385, 13.859], [-1.78, 1.385, 13.853], [-4.853, 1.386, 13.883], [-8.273, 1.388, 13.882], [-0.042, 3.56, 14.516], [-6.562, 3.553, 14.547], [-9.821, 3.52, 14.576], [-3.303, 3.518, 14.574], [-8.186, 5.642, 15.316], [-11.46, 5.645, 15.301], [-1.664, 5.646, 15.3], [-4.937, 5.64, 15.316], [-9.82, 0.706, 16.071], [-0.044, 0.719, 16.006], [-3.303, 0.703, 16.07], [-6.562, 0.714, 16.046], [-11.446, 2.83, 16.762], [-1.678, 2.826, 16.75], [-4.922, 2.823, 16.767], [-8.204, 2.827, 16.767], [-9.824, 4.95, 17.519], [-0.044, 4.949, 17.489], [-3.304, 4.944, 17.519], [-6.562, 4.942, 17.514], [-11.455, -0.022, 18.217], [-1.67, -0.022, 18.211], [-4.928, -0.026, 18.224], [-8.201, -0.021, 18.219], [-9.827, 2.104, 18.946], [-0.042, 2.105, 18.92], [-3.304, 2.095, 18.948], [-6.561, 2.104, 18.941], [-11.456, 4.239, 19.709], [-1.667, 4.225, 19.674], [-4.921, 4.218, 19.688], [-8.21, 4.23, 19.679], [-9.838, 6.348, 20.416], [-0.039, 6.34, 20.421], [-3.291, 6.329, 20.417], [-6.557, 6.338, 20.426]]}}], "notes_on_the_results": {"notes": ["in cell 1 the two interfaces together are rich in the semiconductor's anions, as the search could choose among a face's endings and add atoms; a real contact with fewer to draw on could have another barrier", "at electron barriers under 0.16 eV the Fermi level is inside r²SCAN's own conduction band, whose electrons may hold the barrier up", "the search could add or remove atoms at the chemical potentials given, as if from a reservoir, and the interface energy includes what that gained; had the two crystals been their only source, with pure elements left over, the same cells would give 1.33 J/m², or less if those elements reacted in turn", "the calculated gap is 0.2 to 0.4 eV narrower than the measured one"]}, "run_times": ["structure search with the learned potential PET-MAD (144 atoms): 485 s on 16 vCPUs (Intel Xeon).", "r²SCAN relaxation in our DFT code (144 atoms): 641 s on 16 vCPUs (Intel Xeon).", "r²SCAN single point in our DFT code (144 atoms): 3,797 s on 16 vCPUs (Intel Xeon)."]}